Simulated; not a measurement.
{"formula": "CaMnRuAs2", "space_group": "I-4m2", "property": "relaxed structure and formation energy", "method": {"name": "r²SCAN", "program": "dft", "known_error": "On magnetic metals in our tests, it missed measured formation enthalpies by 0.08 eV per atom and volumes by 2% on average. Its competing phases and elements may have used any of our builds. Put on one zero, their energies agreed within 0.13 meV per atom in nine of ten, but about one magnetic run in fifty ended in another state."}, "notes": ["A learned potential took the relaxation's first steps, and DFT finished it. No distortion of lower symmetry was looked for, except any that an order of spins or orbitals brings, so the crystal may be unstable against one.", "The hull is built from a list of measured and predicted phases of these elements, in the same method. Most of those were relaxed by a learned potential and then loosely by DFT, which in a few left the potential's cell as it was.", "In our tests the cohesive energies of 22 transition metals missed by 0.4 eV per atom on average, and a compound carries its elements' errors in proportion.", "The states at the Fermi level are averaged over about 0.1 eV.", "Our list of phases has no other structure of this formula, so none was compared.", "r²SCAN can give a metal moments that are too large, or that the real one lacks, and can choose the wrong order."], "caution": "Some of these results are doubtful; see the notes after them.", "structure": {"cell": {"a": 3.974, "c": 11.78}, "sites": [["Ca", "2a", 0, 0, 0], ["Mn", "2c", 0, 0.5, 0.25], ["Ru", "2d", 0, 0.5, 0.75], ["As", "4e", 0, 0, 0.3734]], "relaxed_in": "r²SCAN", "before_relaxation": {"source": "a calculated one from the Alexandria database", "space_group": "I-4m2", "cell": {"a": 3.954, "c": 11.98}, "sites": [["Ca", "2a", 0, 0, 0], ["Mn", "2c", 0, 0.5, 0.25], ["Ru", "2d", 0, 0.5, 0.75], ["As", "4e", 0, 0, 0.3714]]}}, "values": {"formation_energy_eV_per_atom": -0.699, "energy_above_hull_meV_per_atom": 128, "cohesive_energy_eV_per_atom": 4.17, "band_gap_eV": 0.0, "states_at_fermi_level_per_eV_per_atom": 0.47, "unenhanced_sommerfeld_coefficient_mJ_per_K2_per_mol_of_atoms": 1.11, "density_g_per_cm3": 6.17, "volume_Å3_per_atom": 18.61, "magnetic_order": "antiferromagnetic", "kind_of_order_is_decided_in_this_method": true, "net_moment_μB_per_formula_unit": 0.0, "dimensions_of_bonding": 3, "is_polar": false, "nearest_neighbours_Å": {"Mn–As": 2.46, "Ru–As": 2.46, "Ca–As": 3.18}, "neighbours": {"Ca": "8 As at 3.18 Å [distorted CaAs₈ cube]", "Mn": "4 As at 2.46 Å and 4 Ru at 2.81 Å [MnAs₄ tetrahedron]", "Ru": "4 As at 2.46 Å and 4 Mn at 2.81 Å [RuAs₄ tetrahedron]", "As": "2 Mn at 2.46 Å, 2 Ru at 2.46 Å and 4 Ca at 3.18 Å"}, "shortest_distances_of_other_pairs_Å": {"Ca–Mn": 3.55, "Ca–Ru": 3.55, "Ca–Ca": 3.97, "Mn–Mn": 3.97, "Ru–Ru": 3.97}, "lowest_mixture_of_other_formulas": [{"formula": "CaMn2As2", "space_group": "P-3m1", "share_of_atoms": 0.5, "formation_energy_eV_per_atom": -0.918, "structure_is_from": "the Materials Project"}, {"formula": "CaRu2As2", "space_group": "I4/mmm", "share_of_atoms": 0.5, "formation_energy_eV_per_atom": -0.736, "structure_is_from": "the Materials Project"}], "energy_above_that_mixture_meV_per_atom": 128}, "notes_on_the_results": {"notes": ["Through its 8 As, Ca shares faces with 4 Ca, edges with 4 Ca, 4 Mn and 4 Ru, and corners with 8 Mn and 8 Ru. Through its 4 As, Mn shares edges with 4 Ca and 4 Ru, and corners with 8 Ca and 4 Mn (Mn–As–Mn 108°). Through its 4 As, Ru shares edges with 4 Ca and 4 Mn, and corners with 8 Ca and 4 Ru (Ru–As–Ru 108°).", "The formation energy is relative to fcc Ca, antiferromagnetic δ-Mn (lower in r²SCAN than its usual form), hcp Ru and black As (not its usual form).", "In its magnetic order, a distortion strains the crystal by up to 0.3% and shifts atoms by up to 0.02 Å, which is averaged out in the structure that is given."]}, "run_times": {"relaxation_and_ground_state": ["The learned potential PET-OMat, first guess at the structure, which DFT may not use (5 atoms): 7 s on 4 vCPUs (Intel Xeon).", "r²SCAN single point, 6 runs (spin-polarised): from 11 s (5 atoms, 100 k-points) to 43 s (10 atoms, 256 k-points, light settings) on 4 vCPUs (AMD EPYC), summing to 2.2 min.", "r²SCAN single point, 3 runs (10 atoms, spin-polarised): from 13 s (288 k-points, light settings) to 22 s (525 k-points) on 16 vCPUs (AMD EPYC), summing to 52 s.", "r²SCAN relaxation, 2 runs (5 atoms, 400 k-points, spin-polarised): 21 s (2 steps) and 30 s (7 steps) on 4 vCPUs (AMD EPYC).", "r²SCAN relaxation (10 atoms, 225 k-points, spin-polarised, 6 steps): 27 s on 16 vCPUs (AMD EPYC).", "r²SCAN single point with band energies (10 atoms, 525 k-points, bands at 314 k-points, spin-polarised): 86 s on 16 vCPUs (AMD EPYC).", "Together these used 57 vCPU-minutes."]}}